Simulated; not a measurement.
{"film": "amorphous In–Ga oxide (In:Ga = 3:1)", "defect": "an oxygen vacancy", "method": "Plane-wave PAW DFT in VASP 6.6.1, with the potentials In_d, Ga_d_GW, Zn, O and H, at 450 eV, in a periodic amorphous cell of about 72 metal atoms, made self-consistent at the one k-point (¼, ¼, ¼). Each run begins with a rough one in PBEsol, which in a charged cell gives a BRMIX warning, as it starts from neutral atoms. Every run is a single point at a structure that r²SCAN relaxed in our DFT code, in a cell that a learned potential had quenched. A defect's structure is a minimum from a search about one site. It needn't be the lowest there, nor its charge the stable one. The cell has one defect for about 100 O, and a uniform background cancels any charge. Its O are matched to the perfect film's by the least movement, which also names any vacant site, and a distance from the defect is from the nearest of that site and its H. r²SCAN and LAK are meta-GGAs, and HSE06 is a screened hybrid. A quadrupole coupling, as NMR sees it, is C_Q = eQV_zz/h, where V_zz is the largest principal value in size of the electric field gradient at the nucleus, with the atoms at rest and no spin. η is that tensor's asymmetry, from 0 to 1, and near 1 the sign of C_Q means little. Q is 2.85783 for ²H, −25.58 for ¹⁷O, 772 for ¹¹⁵In, 107 for ⁷¹Ga and 122 for ⁶⁷Zn, in mb (Pyykkö, Mol. Phys. 116, 1328, 2018), the last good to 8%. The cores are frozen, so their polarisation is left out. The atoms described are any H, any hydroxyl's O, the nearest metal to any H on metal and, where electrons are trapped, the nearby metal or pair of metals whose spheres gain most s electrons in r²SCAN. Beside an H, those must also match the metals that hold the electrons in our DFT code. If that leaves no O or no metal, the most changed one is added, which is that within 4 Å whose 1s level the defect moves most, up or down. In, Ga and Zn count as bonded to O within 2.65, 2.35 and 2.5 Å, and to H within 2.45, 2.2 and 2.25, and H to O within 1.3.", "film's_making": "The film is modelled by 8 cubic, periodic and stoichiometric cells of 180 atoms, with no surface and no hydrogen of their own. A learned potential cooled each from a melt, at 10 K/ps from 1,900 to 700 K, at no pressure. r²SCAN relaxed the cells to zero pressure, though a cube keeps a shear stress of about 1 GPa, and aged them: it put a vacancy (neutral, and +2) or a proton at each O, or a hydride beside each metal atom, relaxed, undid that and relaxed again, and kept any form that was over 0.04 eV lower with no O–O or metal–metal bond. A wider search can still find lower ones. A sputtered or ALD film isn't made so, and its structure may differ.", "known_errors": "Against PySCF's r²SCAN with all electrons in 11 small molecules, the gradients at In, Ga and Zn were on average 10 to 12% too small with the usual potentials, and 2 to 4% with semicore ones, which free the next s and p shells. With either they were about 4% too small at O, and 3% too large at H. In four cells of amorphous InGaZnO₄, semicore potentials raised In's by 10%, Ga's by 9% and Zn's by 4%. No value here is corrected for that. In five defects' cells with the usual potentials, a cutoff of 600 eV or four k-points moved an element's in r²SCAN by under 1% on average. No larger cell was tried, and no second code has repeated a film.", "lab_check": "Against seven measured couplings of Zn, Ga and O in crystalline oxides and hydroxides, r²SCAN's median miss was 20%, which misses our bar of 15%, LAK's 20% and HSE06's 18%. r²SCAN's were 20 to 26% too small at three Ga, 43% at the one Zn, and up to 17% too large at three O. With semicore potentials, which we tried afterwards, its median miss was 18%. We found none at In or H, or in a film.", "series": "Quadrupole couplings: oxygen vacancies in amorphous In–Ga oxide (In:Ga = 3:1)", "cell": {"name": "cell 5, site 89", "atoms_with_no_defect": "In54 Ga18 O108", "side_Å": 13.21, "film's_density_g/cm³": 6.51}, "charge": "0", "metals_about_the_vacant_site_in_the_perfect_film": "In4", "atoms_within_4_Å_of_the_defect_or_described_below,_by_their_numbers_in_this_cell,_xyz_in_Å": "the vacant site: 0.00 0.00 0.00; In 10: 0.72 -0.84 -1.01; In 6: 1.03 1.36 1.33; In 35: -1.66 1.13 -0.89; In 2: -1.21 -1.11 1.84; O 135: -0.76 2.53 0.58; O 85: 0.52 -2.76 -0.40; O 96: -2.61 0.35 1.09; O 79: 2.87 -0.76 -0.60; O 168: -0.52 0.77 2.90; O 111: 2.22 2.34 -0.10; O 99: -2.60 -0.38 -1.93; O 139: 0.25 -0.98 -3.13; O 148: 0.50 -2.06 2.54; O 153: -2.12 -2.53 0.47; O 143: -0.76 1.90 -2.70; O 136: 2.69 0.26 2.22; In 18: -2.07 2.09 2.23; In 23: 3.39 1.19 -1.41; O 122: 1.93 1.81 -2.87", "nuclei": [{"nucleus": "¹⁷O of atom 135", "is": "the most changed O within 4 Å", "neighbours_(and_how_many_O_each_metal_has)": "Ga at 1.98 Å (4 O), In at 2.15 Å (5 O), In at 2.22 Å (5 O), In at 2.27 Å (5 O)", "from_the_defect_Å": 2.7, "in_the_perfect_film": "Ga at 1.93 Å (4 O), In at 2.13 Å (5 O), In at 2.27 Å (6 O), In at 2.29 Å (6 O)", "moved_from_there_Å": 0.09, "in_the_perfect_film_in_r²SCAN": {"C_Q_MHz": 1.76, "η": 0.27}, "C_Q_MHz": {"r²SCAN": 2.37, "LAK": 2.23, "HSE06": 2.4}, "η": {"r²SCAN": 0.17, "LAK": 0.17, "HSE06": 0.14}}, {"nucleus": "¹¹⁵In of atom 10", "is": "a metal with a share of the trapped electrons", "neighbours": "O at 2.03, 2.17 and 2.18 Å; nearest metal In at 3.10 Å", "from_the_defect_Å": 1.5, "in_the_perfect_film": "O at 2.02, 2.08, 2.12, 2.15 and 2.27 Å; nearest metal In at 3.29 Å", "moved_from_there_Å": 0.65, "s_electrons_gained_in_r²SCAN": 0.13, "in_the_perfect_film_in_r²SCAN": {"C_Q_MHz": -147, "η": 0.11}, "C_Q_MHz": {"r²SCAN": -222, "LAK": -234, "HSE06": -234}, "η": {"r²SCAN": 0.39, "LAK": 0.37, "HSE06": 0.39}}], "other_atoms_within_4_Å": {"columns": "the atom (and its neighbours), its distance from the defect in Å, C_Q in MHz in the perfect film in r²SCAN, the same here in r²SCAN, LAK and HSE06, and η here in r²SCAN", "rows": ["In 6 (5 O, was 6 O) 2.16 115 -77 -72 -82 0.90", "In 35 (5 O, was 6 O) 2.20 -114 -141 -139 -150 0.21", "In 2 (5 O, was 6 O) 2.47 198 275 271 289 0.81", "O 85 (In3) 2.84 4.71 5.13 4.81 5.36 0.19", "O 96 (In4) 2.85 2.04 -1.93 -1.84 -1.95 0.89", "O 79 (In3Ga) 3.03 -3.24 -2.94 -2.89 -2.99 0.55", "O 168 (In4) 3.04 2.12 -1.99 -1.90 -2.00 0.69", "O 111 (In3) 3.23 4.00 4.17 3.92 4.38 0.20", "O 99 (In4) 3.26 -1.51 -1.87 -1.67 -1.95 0.90", "O 139 (In4) 3.29 3.20 -2.15 -2.06 -2.22 0.76", "O 148 (In4) 3.31 -3.04 -3.22 -3.00 -3.40 0.31", "O 153 (In4) 3.34 -2.29 -2.56 -2.46 -2.62 0.25", "O 143 (In4) 3.39 -1.51 -1.84 -1.76 -1.89 0.30", "O 136 (In3Ga) 3.49 -1.56 1.67 1.55 1.76 0.96", "In 18 (5 O) 3.69 -250 274 272 288 0.96", "In 23 (5 O) 3.86 214 205 201 214 0.67", "O 122 (In4) 3.90 1.82 1.87 1.79 1.93 0.85"]}, "run_times": ["r²SCAN ground state, with core levels and field gradients, in VASP, 2 runs (179 to 180 atoms): 512 to 562 s each on 16 vCPUs (AMD EPYC, Intel Xeon).", "LAK ground state, with core levels and field gradients, in VASP (179 atoms): 1,007 s on 16 vCPUs (AMD EPYC).", "HSE06 ground state, with core levels and field gradients, in VASP (179 atoms): 2,781 s on 16 vCPUs (Intel Xeon)."]}